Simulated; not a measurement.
{"formula": "Cs5ClF4", "space_group": "C2/m", "property": "electric field gradients and quadrupole couplings", "method": {"name": "r²SCAN+rVV10", "program": "dft", "known_error": "In our tests on 74 crystals, 83 quadrupole couplings of various elements lay typically 10% from the measured ones, and within 25% four times in five, though small ones can be far off."}, "notes": ["The gradients are for atoms at rest. Vzz is the tensor's principal value of largest size. A coupling is the size of eQVzz/h, for the isotope's tabulated quadrupole moment Q (Stone, IAEA, INDC(NDS)-0833, 2021). A site's number counts its element's sites in the structure's order.", "The remaining notes are on the crystal's structure and ground state.", "The gap of a halide in r²SCAN+rVV10 is typically 25 to 35% too narrow, by our tests."], "caution": "Some of these results are doubtful; see the notes after them.", "values": {"sites": {"Cs1": {"Vzz_1e21_V_per_m2": -1.49, "asymmetry": 0.49, "isotope": "133Cs", "quadrupole_coupling_size_MHz": 0.124, "highest_NQR_line_MHz": 0.026}, "Cs2": {"Vzz_1e21_V_per_m2": 2.63, "asymmetry": 0.98, "isotope": "133Cs", "quadrupole_coupling_size_MHz": 0.218, "highest_NQR_line_MHz": 0.042}, "Cs3": {"Vzz_1e21_V_per_m2": 5.07, "asymmetry": 0.83, "isotope": "133Cs", "quadrupole_coupling_size_MHz": 0.421, "highest_NQR_line_MHz": 0.084}, "Cl": {"Vzz_1e21_V_per_m2": 0.72, "asymmetry": 0.34, "Vzz_axis": "at 85° to its shortest bond (to Cs)", "isotope": "35Cl", "quadrupole_coupling_size_MHz": 1.42, "highest_NQR_line_MHz": 0.726}, "F1": {"Vzz_1e21_V_per_m2": 0.62, "asymmetry": 0.16}, "F2": {"Vzz_1e21_V_per_m2": -0.133, "asymmetry": 0.82}}}, "structure": {"cell": {"a": 14.308, "b": 4.309, "c": 10.768, "beta": 119.44}, "sites": [["Cs", "2a", 0, 0, 0], ["Cs", "4i", 0.2076, 0, 0.8233], ["Cs", "4i", 0.3838, 0, 0.6205], ["Cl", "2c", 0, 0, 0.5], ["F", "4i", 0.2044, 0, 0.2847], ["F", "4i", 0.4089, 0, 0.1028]], "relaxed_in": "r²SCAN+rVV10", "starting_structure": "a calculated one from the Alexandria database"}, "ground_state": {"method": "r²SCAN+rVV10", "program": "dft", "energy_above_hull_meV_per_atom": 34, "magnetic_order": "none"}, "notes_on_the_results": {"notes": ["By Löwdin's projections, Cl's p orbital along the axis of Vzz holds 1.80 electrons, and the two across it 1.81 each on average. These counts move charge from anions to cations, so they compare only between sites with like neighbours, and to about 0.03 electron. In our tests an imbalance of under 0.2 electron followed the gradient poorly.", "Where the asymmetry is near 1, Vzz's sign and axis say little."]}, "run_times": {"this_property": ["r²SCAN+rVV10 single point with electric field gradients (10 atoms, 144 k-points): 9 s on 16 vCPUs (Intel Xeon).", "r²SCAN+rVV10 single point (10 atoms, 144 k-points): 5 s on 16 vCPUs (AMD EPYC).", "Together these used 3.7 vCPU-minutes."]}}